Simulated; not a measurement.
{"formula": "Ta2NbPd", "space_group": "P4/mmm", "property": "relaxed structure and formation energy", "method": {"name": "r²SCAN", "program": "dft", "known_error": "On alloys and other crystals with few anions or none in our tests, it missed measured formation enthalpies by 0.05 eV per atom and volumes by 1.5% on average. Its competing phases and elements may have used any of our builds. Put on one zero, their energies agreed within 0.13 meV per atom in nine of ten, but about one magnetic run in fifty ended in another state."}, "notes": ["A learned potential took the relaxation's first steps, and DFT finished it. No distortion of lower symmetry was looked for, except any that an order of spins or orbitals brings, so the crystal may be unstable against one.", "The values with spin–orbit coupling rest on a further run, with no atom moved. All the others leave it out.", "The hull is built from a list of measured and predicted phases of these elements, in the same method. Most of those were relaxed by a learned potential and then loosely by DFT, which in a few left the potential's cell as it was.", "In our tests the cohesive energies of 22 transition metals missed by 0.4 eV per atom on average, and a compound carries its elements' errors in proportion.", "The states at the Fermi level are averaged over about 0.1 eV.", "The formation energy is relative to bcc Ta, bcc Nb and fcc Pd (ferromagnetic in r²SCAN, unlike the real metal; the moments lower that metal by about 10 meV per Pd atom).", "Our list of phases has no other structure of this formula, so none was compared."], "values": {"formation_energy_eV_per_atom": -0.125, "energy_above_hull_meV_per_atom": 83, "cohesive_energy_eV_per_atom": 6.74, "band_gap_eV": 0.0, "states_at_fermi_level_per_eV_per_atom": 0.93, "unenhanced_sommerfeld_coefficient_mJ_per_K2_per_mol_of_atoms": 2.2, "density_g_per_cm3": 13.54, "volume_Å3_per_atom": 17.21, "magnetic_order": "none", "formation_energy_with_spin_orbit_eV_per_atom": -0.127, "band_gap_with_spin_orbit_eV": 0.0, "states_at_fermi_level_with_spin_orbit_per_eV_per_atom": 0.92, "dimensions_of_bonding": 3, "is_polar": false, "nearest_neighbours_Å": {"Ta–Nb": 2.8, "Ta–Pd": 2.84}, "neighbours": {"Ta": "4 Nb at 2.80 Å, 4 Pd at 2.84 Å and 6 Ta (1 at 3.09, 1 at 3.21 and 4 at 3.31 Å)", "Nb": "8 Ta at 2.80 Å, 2 Pd at 3.15 Å and 4 Nb at 3.31 Å", "Pd": "8 Ta at 2.84 Å, 2 Nb at 3.15 Å and 4 Pd at 3.31 Å"}, "lowest_mixture_of_other_formulas": [{"formula": "Ta2Pd", "space_group": "P4/nmm", "share_of_atoms": 0.375, "formation_energy_eV_per_atom": -0.267, "structure_is_from": "OQMD"}, {"formula": "Ta4Nb4Pd", "space_group": "I4/mmm", "share_of_atoms": 0.375, "formation_energy_eV_per_atom": -0.109, "structure_is_by_analogy": true}, {"formula": "TaNbPd", "space_group": "P4/nmm", "share_of_atoms": 0.25, "formation_energy_eV_per_atom": -0.266, "structure_is_from": "Alexandria"}], "energy_above_that_mixture_meV_per_atom": 83}, "structure": {"cell": {"a": 3.308, "c": 6.291}, "sites": [["Ta", "2g", 0, 0, 0.2452], ["Nb", "1c", 0.5, 0.5, 0], ["Pd", "1d", 0.5, 0.5, 0.5]], "relaxed_in": "r²SCAN", "before_relaxation": {"source": "a calculated one from the Alexandria database", "space_group": "P4/mmm", "cell": {"a": 3.328, "c": 6.326}, "sites": [["Ta", "2g", 0, 0, 0.2444], ["Nb", "1c", 0.5, 0.5, 0], ["Pd", "1d", 0.5, 0.5, 0.5]]}}, "notes_on_the_results": {"notes": ["No lower state came from starting with parallel or opposed spins."]}, "run_times": {"relaxation_and_ground_state": ["The learned potential PET-MAD, first guess at the structure, which DFT may not use (4 atoms): 9 s on 4 vCPUs (AMD EPYC).", "r²SCAN single point, 17 runs: from 6 s (4 atoms, 486 k-points, light settings) to 16 s (8 atoms, 256 k-points, spin-polarised, light settings) on 4 vCPUs (Intel Xeon), summing to 2.9 min.", "r²SCAN relaxation (4 atoms, 512 k-points, 5 steps): 8 s on 4 vCPUs (Intel Xeon).", "r²SCAN relaxation (4 atoms, 3,072 k-points, 6 steps): 10 s on 16 vCPUs (Intel Xeon).", "r²SCAN single point with band energies (4 atoms, 648 k-points, bands at 277 k-points): 9 s on 4 vCPUs (Intel Xeon).", "r²SCAN single point with density of states (4 atoms, 2,000 k-points): 13 s on 4 vCPUs (Intel Xeon).", "r²SCAN+SOC single point with density of states (4 atoms, 2,000 k-points): 15 s on 16 vCPUs (Intel Xeon).", "Together these used 21 vCPU-minutes."]}}